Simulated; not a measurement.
{"formula": "YCoAl5", "space_group": "P4/mmm", "property": "orbital make-up of the electronic states", "method": {"name": "r²SCAN, with Löwdin's projections of the states", "program": "our DFT code", "known_error": "In our tests on 61 crystals, our DFT code and VASP agreed within 0.05 eV on a centre and 1 point on a share nine times in ten, but another choice of orbitals often changes a share by 10 to 60% of itself, and typically moves a centre by 0.1 eV, or by 0.3 for an early metal's d and 0.7 for a metal's p."}, "notes": ["Our DFT code projects the states on free atoms' orbitals, made orthogonal by Löwdin's method, and our own script averages over energy, so counts and shares are approximate.", "A shell's centre is the mean energy of the middle 80% of its filled states, over all its element's atoms, and its marks are the means around their 10% and 90% points. Its count includes its share of the bonds, so a formally empty shell has one too.", "Energies are from the Fermi level, and states are counted down to −12 eV, or −17 for Y 4d and Al 3p. A shell may have gaps between its marks, so its centre is a mean and needn't be a level. Weight in a distant band can pull a mark far out, and the centre too.", "Densities of states are of both spins, and are converged to about 5%, except beside narrow peaks and in dips. Those at the Fermi level are averaged over about 0.1 eV, so beside a steep edge they take in its tail.", "The rest of the states lies in shells that aren't named, such as most elements' outer s, or in no orbital, as between the atoms. Most metals' empty p shells aren't projected on, so their neighbours' counts and shares take in part of that weight.", "The d shell of Y is wide enough to take in part of the neighbours' states, so its weight in the filled states and at the Fermi level can be too high.", "The remaining notes are on the crystal's structure and ground state.", "r²SCAN puts the magnetic metals Cr, Fe and Co too low in energy beside many of their compounds, so one that has been made can seem unstable, most of all where that element is among its competing phases."], "structure": {"cell": {"a": 4.18, "c": 6.837}, "sites": [["Y", "1a", 0, 0, 0], ["Co", "1b", 0, 0, 0.5], ["Al", "1c", 0.5, 0.5, 0], ["Al", "4i", 0, 0.5, 0.3127]], "relaxed_in": "r²SCAN", "starting_structure": "a calculated one from the Alexandria database"}, "values": {"filled_shells": {"Y 4d": {"electrons_per_atom": 2.7, "centre_eV": -2.58, "lower_mark_eV": -5.9, "upper_mark_eV": -0.6}, "Co 3d": {"electrons_per_atom": 8.1, "centre_eV": -1.92, "lower_mark_eV": -3.3, "upper_mark_eV": -0.9}, "Al 3p": {"electrons_per_atom": 2.1, "centre_eV": -3.39, "lower_mark_eV": -7.2, "upper_mark_eV": -1.0}}, "states_at_the_fermi_level_per_eV_per_atom": 0.26, "mean_states_per_eV_per_atom_in_ranges_from_the_fermi_level": {"−1.5 to 0 eV": 0.55, "−0.3 to 0 eV": 0.28, "0 to 0.3 eV": 0.25, "0 to 1.5 eV": 0.35}, "shares_at_the_fermi_level_percent": {"Al 3p": 44, "Co 3d": 26, "Y 4d": 21, "the rest": 8}, "states_at_the_fermi_level_per_eV_per_atom_of_its_element": {"Y 4d": 0.38, "Co 3d": 0.47, "Al 3p": 0.16}}, "ground_state": {"method": "r²SCAN", "program": "our DFT code", "energy_above_hull_meV_per_atom": 12, "magnetic_order": "none"}, "notes_on_the_results": {"notes": ["Within 1.5 eV of the Fermi level the density of states, per eV and atom and averaged over about 0.1 eV, is highest (1.18) at −1.45 eV. It stays above half of that from −2.93 to −1.12 eV, which reaches beyond those 1.5 eV. Within 1.5 eV of the Fermi level it is lowest (0.25) at +0.10 eV."]}, "run_times": {"this_property": ["Our DFT code, r²SCAN single point with density of states (7 atoms, 405 k-points, 2,560-point k-mesh for the density of states): 26 s on 4 vCPUs (AMD EPYC)."]}}